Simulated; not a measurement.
{"formula": "TlAgOsCl6", "space_group": "C2", "property": "refractive index and optical absorption", "method": {"name": "r²SCAN+rVV10 by independent particles, moved to HSE06's gap, without excitons, local fields, phonons or spin–orbit coupling", "program": "dft", "known_error": "We have no test on magnets, and in our tests on 54 other crystals with direct gaps over 1.2 eV, it missed the refractive index measured below the gap by 3% on average."}, "notes": ["Spin–orbit coupling, which is left out, may change the gap and this spectrum.", "The onsets share the error of HSE06's gap. In our one test on a magnet of a 4d or 5d metal HSE06's gap was about 2 eV wider than the measured one, and in 44 magnetic insulators of 3d metals it missed by 0.7 eV on average.", "The remaining notes are on the crystal's structure and ground state.", "Without a U, the gap in r²SCAN+rVV10 of a compound with moments on an open d shell can be several times too narrow.", "The magnetic orders were compared without spin–orbit coupling, which is strong on Os, and can change which is lowest.", "r²SCAN+rVV10 can choose the wrong magnetic order, or give one to a crystal that really has none."], "caution": "Some of these results are doubtful; see the notes after them.", "values": {"refractive_index_at_long_wavelengths": 2.18, "electronic_permittivity": 4.77, "refractive_index_at_589_nm": 2.6, "refractive_index_at_589_nm_by_polarisation": {"at 11° from c": 2.33, "at 16° from a": 2.61, "along b": 2.84}, "birefringence_at_long_wavelengths": 0.061, "birefringence_at_589_nm": 0.507, "abbe_number": null, "onset_of_direct_absorption_at_1_per_μm_eV": 1.48, "onset_above_band_gap_eV": 0.06, "onset_of_direct_absorption_at_10_per_μm_eV": 2.19, "direct_absorption_at_589_nm_per_μm": 2.3, "efficiency_of_an_ideal_solar_cell_0.5_μm_thick_by_direct_absorption_percent": 29.3}, "structure": {"cell": {"a": 7.227, "b": 10.62, "c": 6.337, "beta": 94.36}, "sites": [["Tl", "2a", 0, 0, 0], ["Ag", "2b", 0, 0.7212, 0.5], ["Os", "2b", 0, 0.3442, 0.5], ["Cl", "4c", 0.1434, 0.5037, 0.7042], ["Cl", "4c", 0.1685, 0.1952, 0.7048], ["Cl", "4c", 0.2373, 0.3363, 0.2664]], "relaxed_in": "r²SCAN+rVV10", "starting_structure": "a calculated one from the Alexandria database"}, "ground_state": {"method": "r²SCAN+rVV10", "program": "dft", "energy_above_hull_meV_per_atom": 69, "magnetic_order": "antiferromagnetic"}, "notes_on_the_results": {"notes": ["Every transition is moved up by 1.07 eV, which makes the least direct gap 1.43 eV, as in HSE06. That is also its band gap, to within 0.02 eV.", "The transition across r²SCAN+rVV10's least direct gap is forbidden or nearly so: its Kane energy 2|p|²/m is under 0.01 eV. No transition at that point up to 3.0 eV higher has a mean Kane energy of 1 eV.", "Some polarisation reaches 1 per μm at 1.43 eV, and at 2.07 eV all of them do, a spread of 0.64 eV. The first polarisation lies at 10° from c and the last along c, 11° apart. In between, the strongest absorption falls back to 1.7 per μm, at 1.96 eV.", "Up to 8 eV, the mean ε₂, smoothed by 0.1 eV, has 5 peaks, of which the lowest in energy and the most prominent are 1.0 at 1.7 eV, 3.0 at 2.3 eV, 2.3 at 3.3 eV and 4.6 at 6.4 eV.", "Light of 589 nm lies above the direct gap, so the index there is the real part of a complex one, which we haven't tested and which can change fast with the wavelength. The mean index doesn't rise from 656 nm to 486, where it is 2.23 and 2.07, so it has no Abbe number.", "Sunlight (AM1.5G) offers 32.0 mA/cm² above the band gap of 1.42 eV, of which a film 500 nm thick on a mirror, with no reflection at its front, absorbs 28.4. With only the radiative loss of a perfect absorber with that gap, a film's efficiency would be 29.3%. That is as uncertain as the absorption near the edge.", "The shift exceeds the gap that it corrects, so the strength of the absorption near the edge is uncertain. Where that absorption is strong, the index is uncertain too, even at long wavelengths. In a magnet one shift for all transitions is crude, and those within an ion's own shell, which colour many such crystals, are missing. With Tl, spin–orbit coupling could lower the edge by anything from almost nothing to about 1.2 eV, and no value from this spectrum is corrected for that. If p, d or f levels of Tl and Os form a band edge, spin–orbit coupling mixes them, which can brighten a weak or forbidden transition, though not one that parity forbids, and can shrink the spread between polarisations.", "The remaining notes are on the crystal's structure and ground state.", "The crystal's relaxation began in space group P312 with 9 atoms in the primitive cell, and didn't keep that symmetry.", "Against the structure on which the magnetic orders were first compared, the lowest one's relaxation strains the crystal by up to 9.4% and shifts atoms by up to 0.46 Å."]}, "run_times": {"this_property": ["HSE06 single point with band energies (18 atoms, 18 k-points, bands at 7 k-points, spin-polarised): 2.1 min on 16 vCPUs (Intel Xeon).", "r²SCAN+rVV10 single point with independent-particle optics (18 atoms, 256 k-points, 187 bands, k·p interpolation between the k-points, spin-polarised): 6.7 min on 16 vCPUs (Intel Xeon).", "r²SCAN+rVV10 single point with independent-particle optics (18 atoms, 256 k-points, 1 k-point for the optics, 34 empty bands, spin-polarised): 85 s on 16 vCPUs (AMD EPYC).", "Together these used 2.7 vCPU-hours."]}}